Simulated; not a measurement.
{"formula": "NaOH·H2O", "space_group": "Pbca", "property": "one free layer's structure and bands, and the energy to peel it off the crystal", "method": {"name": "r²SCAN+rVV10, with HSE06 for the gap that is marked so", "program": "dft", "known_error": "In our tests its exfoliation energies lay within the wide scatter of measurements for three crystals and 35% under the one measurement for a fourth, the gaps of 11 monolayers were on average a fifth narrower than tunnelling spectra give on a substrate (which itself narrows them), and the ionisation energies of three dichalcogenides were within 0.15 eV of the usual values on a substrate, so that with the narrow gaps their affinities came out 0.4 to 0.6 eV too large, while wide-gap BN's ionisation energy was 1.5 eV too small. Those tests were all without HSE06."}, "notes": ["The layers touch through hydrogen atoms and may be held by hydrogen bonds, which hold none of the crystals in our tests.", "X lies along the layer's a, and Y along its b.", "The layer's values leave out spin–orbit coupling.", "The shortest contact between the crystal's layers is O–H.", "The layer was relaxed with about 14 Å of vacuum between its images, keeping its symmetry, and wasn't tested for distortions or unstable vibrations. Its cell is converged to about 0.3% by its stress, with any steps made between relaxations in fixed cells.", "The space group and the ground state are the bulk crystal's, as are the sizes of the errors in the later notes, though their warnings about the method hold for the layer too.", "The remaining notes are on the crystal's structure and ground state.", "The gap in r²SCAN+rVV10 is typically 20 to 30% too narrow, by our tests."], "caution": "Some of these results are doubtful; see the notes after them.", "structure": {"free_layer": {"layer_group_in_its_standard_setting": "p2_1/b11", "cell": {"a": 5.839, "b": 6.193, "gamma": 90.0}, "columns": ["element", "x", "y", "height_Å"], "atoms": [["Na", 0.2808, 0.1342, -0.579], ["Na", 0.7808, 0.3658, -0.579], ["Na", 0.2192, 0.6342, 0.579], ["Na", 0.7192, 0.8658, 0.579], ["O", 0.1332, 0.4478, -1.548], ["O", 0.6332, 0.0522, -1.548], ["O", 0.035, 0.8601, -1.19], ["O", 0.535, 0.6399, -1.19], ["O", 0.465, 0.3601, 1.19], ["O", 0.965, 0.1399, 1.19], ["O", 0.3668, 0.9478, 1.548], ["O", 0.8668, 0.5522, 1.548], ["H", 0.1162, 0.4079, -2.471], ["H", 0.6162, 0.0921, -2.471], ["H", 0.049, 0.7114, -1.554], ["H", 0.549, 0.7886, -1.554], ["H", 0.3894, 0.5729, -1.508], ["H", 0.8894, 0.9272, -1.508], ["H", 0.1106, 0.0728, 1.508], ["H", 0.6106, 0.4272, 1.508], ["H", 0.451, 0.2114, 1.554], ["H", 0.951, 0.2886, 1.554], ["H", 0.3838, 0.9079, 2.471], ["H", 0.8838, 0.5921, 2.471]], "relaxed_in": "r²SCAN+rVV10"}, "bulk_crystal": {"cell": {"a": 5.877, "b": 11.24, "c": 6.185}, "sites": [["Na", "8c", 0.2166, 0.0541, 0.1383], ["O", "8c", 0.0397, 0.6123, 0.8663], ["O", "8c", 0.1347, 0.6322, 0.4567], ["H", "8c", 0.049, 0.6337, 0.7089], ["H", "8c", 0.1154, 0.131, 0.5733], ["H", "8c", 0.1184, 0.7161, 0.4237]], "relaxed_in": "r²SCAN+rVV10", "starting_structure": "a calculated one from the Materials Project"}}, "values": {"exfoliation_energy_meV_per_Å2": 22.3, "exfoliation_energy_meV_per_atom": 34, "layer_band_gap_eV": 4.99, "layer_gap_is_direct": null, "layer_least_direct_gap_eV": 5.0, "layer_least_direct_gap_at": "Γ", "layer_band_gap_hse06_eV": 5.83, "layer_ionisation_energy_eV": 5.97, "layer_electron_affinity_eV": 0.98, "layer_magnetic_order": "none", "layer_thickness_between_outermost_nuclei_Å": 4.94, "layer_strain_when_freed_percent": {"least": -0.6, "greatest": 0.1}, "layer_spacing_in_the_crystal_Å": 5.62, "shortest_contact_between_layers_Å": 2.02}, "ground_state": {"method": "r²SCAN+rVV10", "program": "dft", "energy_above_hull_meV_per_atom": 0, "magnetic_order": "none"}, "notes_on_the_results": {"notes": ["The layer's gap comes out indirect, with its valence top at a point 0.5 of the way from Γ to Y and its conduction bottom at Γ, but by under 0.1 eV, too little for the method to settle.", "In HSE06, by the DFT code, at the same positions and without spin–orbit coupling, the layer's gap is 5.83 eV, direct or nearly so. The crystal's gap in HSE06 is 6.26 eV.", "The lowest empty level lies so near the vacuum's that it may be a diffuse state, which spreads out from the layer's faces. Its depth, and so the gap and the affinity, can depend much on the functional."]}, "run_times": {"this_property": ["r²SCAN+rVV10 single point, 7 runs (48 atoms, 48 k-points): 8 to 22 s each on 16 vCPUs (AMD EPYC), summing to 1.9 min.", "r²SCAN+rVV10 single point, 2 runs (24 atoms, 16 k-points, cell with vacuum): 13 to 15 s each on 4 vCPUs (AMD EPYC).", "r²SCAN+rVV10 relaxation in a fixed cell, 6 runs: from 8 s (24 atoms, 16 k-points, cell with vacuum, 6 steps) to 27 s (48 atoms, 48 k-points, 6 steps) on 16 vCPUs (AMD EPYC), summing to 95 s.", "r²SCAN+rVV10 single point with band energies, 2 runs (24 atoms, 16 k-points, cell with vacuum): 8 s (bands at 24 k-points) and 12 s (bands at 58 k-points) on 16 vCPUs (AMD EPYC).", "HSE06 single point with band energies (24 atoms, 12 k-points, bands at 1 k-point, cell with vacuum): 18 s on 32 vCPUs (AMD EPYC).", "HSE06 single point with band energies (48 atoms, 18 k-points, bands at 1 k-point): 20 s on 16 vCPUs (AMD EPYC).", "Together these used 77 vCPU-minutes."]}}